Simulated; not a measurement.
{"title": "HF breaking the Ge–Si back bond of (*Ge)(*Si)GeF₂, with H₂O as the proton's relay, on Si₀.₅Ge₀.₅(100)-(2×1), with one H on each dimer atom (after 1 HF), at site 5", "sort": "cleavage of a back bond", "process": "chemical etching, by neutral molecules or atoms in a vacuum, with no ions, light or solvent", "equation": "(*Ge)(*Si)GeF₂ + HF(g) + H₂O(g) → (*Ge)GeF₃ + *SiH + H₂O(g)", "notation": "A star marks an atom that is bound to the rest of the solid, a dot a dangling bond, and (g) one molecule or atom in the gas.", "surface": "Si₀.₅Ge₀.₅(100)-(2×1), with one H on each dimer atom. On the reacting Ge atom, F took the place of H. The surface had already been through (*Ge)(*Si)(*SiH)GeF + HF(g) → (*Ge)(*Si)GeF₂ + *SiH₂. Each earlier step gave the lowest such product that a search found, whatever its barrier.", "molecules": ["HF, hydrogen fluoride", "H₂O, water"], "series": [{"series": "A molecule breaks one of a surface atom's bonds (the etchant: HF; the surface: Si₀.₅Ge₀.₅(100)-(2×1), with one H on each dimer atom; the site: 5; the bond: to *Si (a back bond); the atom's end groups: F₂; the atom's bonds to the solid: 2; the earlier steps: 1 × HF)", "what_changes": "the proton's relay", "here": "H₂O"}, {"series": "A molecule breaks one of a surface atom's bonds (the etchant: HF; the proton's relay: H₂O; the surface: Si₀.₅Ge₀.₅(100)-(2×1), with one H on each dimer atom; the site: 5; the atom's end groups: F₂; the atom's bonds to the solid: 2; the earlier steps: 1 × HF; the kind of bond: one to the solid)", "what_changes": "the bond", "here": "to *Si (a back bond)"}, {"series": "A molecule breaks one of a surface atom's bonds (the etchant: HF; the proton's relay: H₂O; the atom's end groups: F₂; the atom's bonds to the solid: 2; the earlier steps: 1 × HF; the kind of bond: one to the solid)", "what_changes": "the surface and its site, and where an atom has unlike bonds the one that breaks", "here": "Si₀.₅Ge₀.₅(100)-(2×1), with one H on each dimer atom; site 5; (*Ge)(*Si)GeF₂; bond to *Si (a back bond)"}, {"series": "A molecule breaks one of a surface atom's bonds (the etchant: HF; the proton's relay: H₂O; the surface: Si₀.₅Ge₀.₅(100)-(2×1), with one H on each dimer atom; the site: 5; the atom's end groups at first: F; the kind of bond: one to the solid; the earlier steps' gas: HF)", "what_changes": "the number of earlier steps on that atom, and where an atom has unlike bonds the one that breaks", "here": "1, (*Ge)(*Si)GeF₂, bond to *Si (a back bond)"}], "method": {"slab": "The slab was cut from the bulk crystal, with 7 atomic layers and an H-capped back. The lowest 2 layers and their H are held. For this record DFT relaxed all but the 32 held atoms of the slab's 82 (Ge₂₈Si₂₈H₂₄F₂), in a periodic cell of 11.07 by 11.07 Å at 90° (1.22 nm²) that is 25 Å high. The cell's sides and the held atoms' places were set beforehand, with our DFT code, another plane-wave PAW code.", "dft": "Plane-wave PAW DFT in VASP 6.6.1, with a cutoff of 500 eV, a 2×2 mesh of k-points shifted from Γ by 0.5 and 0.5 of a step, Gaussian smearing of 0.01 eV and a dipole correction. Each gas is one molecule in a box, at the same cutoff. The PAW datasets are VASP's F_GW_new, Ge_GW, Ge_d, H_GW, O_GW_new and Si, whose projectors are applied in real space on slabs. Of an element's two, the one with the d shell as valence is for its atoms in the bonds that the search named, those that leave, those bound to N, O or F before the step, and a gas's. Structures were converged on r²SCAN+rVV10's own forces, to 0.03 eV/Å unless a doubt says otherwise, by our optimiser, in which a learned potential only chooses the next point. Each energy is then a single point from a fresh start, with its total moment held at a whole number. Where a closed shell on a slab had orbitals that polarise easily, or a narrow gap, a start with opposed moments was tried too, and a triplet if that won, if the gap was narrow or, in r²SCAN+rVV10, if one atom had filled and empty levels close together. A molecule with a small gap was tried at other total moments. Other methods began from r²SCAN+rVV10's moments, and on a slab kept an open shell's total. The lowest state is given, and that search can miss a lower one. The values in HSE06-D3(BJ), rev-vdW-DF2 and RPBE are such single points on r²SCAN+rVV10's structures, and not those methods' own minima or saddles. RPBE has no dispersion term, so can put a state that dispersion binds, as it does a large adsorbed molecule, far too high. Short launches in RPBE start each run, seed its spins, and print the charges of r²SCAN+rVV10's orbitals, which they then hold still. Their energies and forces, of which VASP can warn, aren't used. HSE06's exact exchange is on VASP's coarser grid (PRECFOCK = Fast), which by an estimate puts about 1% of such cases off by 0.02 to 0.05 eV, or over 10% of a small value.", "search": "Paths were searched with the potential PET-MAD (PET-MAD-S 1.6, learned from r²SCAN without spin), with D3(BJ) added. From 1 choice of reacting atoms it relaxed 154 poses with the bonds half made, tried to climb from 4 of them to saddles, and drove the bonds from 16 other starts, and found 9 paths, repeats included. 5 of the lowest paths were then tried in DFT. The record gives one that runs downhill from the gas if there is one, and otherwise the lowest, preferring those without side reactions. Each saddle has a negative curvature in DFT, and was followed down on both sides. A lower path, or another reaction altogether, may exist. Any barrier between the gas and the path's start wasn't searched for in DFT. Beside those counts, a second search from 22 new starts, with another learned potential, offered DFT two further paths. The path that is given came from it. The lowest product was also sought by a second search, from new starts.", "clusters": "A value “on a cluster” is the slab's in HSE06-D3(BJ), plus the named method's less HSE06-D3(BJ)'s on H15F3Ge2OSi4, which is cut from each structure around the reacting atoms, with H on its 11 cut bonds. A gas is its own cluster. Those runs are PySCF's, all-electron and scalar-relativistic (X2C), with density fitting and no counterpoise correction. The functionals are in x2c-TZVPPall with added diffuse functions, and the VV10 and rVV10 terms are evaluated on densities that were converged without them. Whatever the cluster leaves out, such as most of a molecule's binding by dispersion, stays the hybrid's. As a test of the cut, the change from r²SCAN+rVV10 to HSE06-D3(BJ) in the barrier differs by 0.01 eV between cluster and slab, or 1% of that value. In six steps of deposition, ωB97M-V's values on a cluster lay a mean 0.07 eV (6%) from its values on the whole slab in our DFT code, mostly binding more, and 0.19 eV (25%) for one adsorption.", "zero_point_terms": "They are harmonic, from the vibrations of 14 atoms at and around the reacting bonds, with all the others held. DFT's are from central differences of 0.03 Å, which soften the turning of an X–H, so that a free H₂'s or HF's reads up to about 200i cm⁻¹. "}, "known_errors": ["Where 17 saddles from the same search were set against experiments, mostly for small molecules on silicon and metals, r²SCAN+rVV10's energy from the gas was off by 0.38 eV on average (70% of their mean size), and too low in 16. Against seven measured activation energies of eliminations from silanes, halodisilanes and germanes in the gas, r²SCAN+rVV10 with zero-point terms was off by 0.18 eV on average (8%), and missed our mark on the changes between like reactions (0.28 eV off, or about 100% of their mean size). On those molecules ωB97M-V (7%) and CCSD(T) (5%) met our marks. The highest step of one atom's removal didn't predict the measured activation energies of eight whole etches of Si and SiO₂, and missed our mark. Three of those, all by halogens or their atoms, had a stage for which no path to a stable product was found, and the other five were off by 0.8 eV on average (about 80%). These checks, and any counts of repeated searches, are from calculations in our DFT code, another code. The quickest 26 of 28 steps that were searched afresh in both codes had the same sort of outcome, though in one a search found only a part of the path. Their r²SCAN+rVV10 barriers and other energies differed by a mean 0.018 eV (under 2%), and by at most 0.05 eV but for two reaction energies (0.13 and 0.28 eV), whose searches probably found different products. The other 2 weren't compared.", "In a random 44 steps with a whole barrier, a harder search from another seed moved that by a mean 0.04 eV (3%), and lowered no highest saddle by over 0.05 eV, but in two it found only a barrier 0.3 or 0.5 eV (5 or 48%) higher. Of eight with a partial or stray path, it lowered one by 1.05 eV (75% of those barriers' mean). Of 11 with no barrier, it gave a saddle in one. ", "Energies are electronic ones, extrapolated to no smearing, with no zero-point, thermal or entropy terms and no spin–orbit coupling. They hold for this slab and coverage, and the slab's size wasn't varied for this case.", "A surface that earlier steps prepared may not be in its lowest form. "], "doubts": ["The alloy is one random arrangement, with each layer half Ge and every dimer Si–Ge, whereas Ge gathers at a real face.", "Some of these results are doubtful; see the notes after them."], "reacting_bonds": {"mechanism_searched": "The reacting Ge atom gains F, and the Si atom from which it parts gains H. The proton goes by way of H₂O, which takes it and gives up one of its own.", "site_and_mechanism": "by a relay", "bonds_to_form": ["Ge54–F83", "O85–H84", "Si43–H86"], "bonds_to_break": ["F83–H84", "O85–H86", "Ge54–Si43"]}, "outcome": "One saddle was found on the path.", "values": [{"quantity": "barrier", "definition": "The energy of the saddle less that of the adsorbed complex. The path itself starts 0.07 eV above the latter, and no barrier between those two was calculated.", "eV": {"r²SCAN+rVV10": 1.85, "HSE06-D3(BJ)": 2.09, "rev-vdW-DF2": 1.8, "RPBE": 2.0, "ωB97M-V on a cluster": 2.23}, "agreement": "The slab's 3 methods with dispersion span 0.29 eV, or 16% of r²SCAN+rVV10's value.", "zero_point_term_to_add_eV": {"r²SCAN+rVV10": -0.12}}, {"quantity": "saddle's energy from the gas", "definition": "The energy of the saddle less that of the reactants apart. It's negative where the saddle lies below the gas's level.", "eV": {"r²SCAN+rVV10": 0.79, "HSE06-D3(BJ)": 1.18, "rev-vdW-DF2": 0.84, "RPBE": 1.7, "ωB97M-V on a cluster": 1.31}, "agreement": "The slab's 3 methods with dispersion agree on the sign, and span 0.39 eV, or 49% of r²SCAN+rVV10's value. RPBE, without dispersion, has the same sign as r²SCAN+rVV10.", "zero_point_term_to_add_eV": {"r²SCAN+rVV10": 0.05}}, {"quantity": "reverse barrier", "definition": "The energy of the saddle less that of the path's end.", "eV": {"r²SCAN+rVV10": 1.35, "HSE06-D3(BJ)": 1.47, "rev-vdW-DF2": 1.27, "RPBE": 1.46, "ωB97M-V on a cluster": 1.79}, "agreement": "The slab's 3 methods with dispersion span 0.20 eV, or 15% of r²SCAN+rVV10's value.", "zero_point_term_to_add_eV": {"r²SCAN+rVV10": -0.03}}, {"quantity": "adsorption energy", "definition": "The energy of the adsorbed complex less that of the reactants apart. It's negative where the gas binds, before it reacts. Only places near the reacting sites were searched.", "eV": {"r²SCAN+rVV10": -1.07, "HSE06-D3(BJ)": -0.91, "rev-vdW-DF2": -0.96, "RPBE": -0.3, "ωB97M-V on a cluster": -0.91}, "agreement": "The slab's 3 methods with dispersion agree on the sign, and span 0.16 eV, or 15% of r²SCAN+rVV10's value. RPBE, without dispersion, has the same sign as r²SCAN+rVV10.", "zero_point_term_to_add_eV": {"r²SCAN+rVV10": 0.17}}, {"quantity": "reaction energy", "definition": "The energy of the products apart less that of the reactants apart. It's negative where the step releases energy. The surface after was relaxed from this path's end, and may not be in its lowest form.", "eV": {"r²SCAN+rVV10": -0.3, "HSE06-D3(BJ)": -0.1, "rev-vdW-DF2": -0.22, "RPBE": 0.08, "ωB97M-V on a cluster": -0.27}, "agreement": "The slab's 3 methods with dispersion agree on the sign, and span 0.20 eV, or 67% of r²SCAN+rVV10's value. RPBE, without dispersion, has the opposite sign to r²SCAN+rVV10.", "zero_point_term_to_add_eV": {"r²SCAN+rVV10": 0.02}}, {"quantity": "reaction energy before anything leaves", "definition": "The energy of the path's end less that of the reactants apart.", "eV": {"r²SCAN+rVV10": -0.56, "HSE06-D3(BJ)": -0.29, "rev-vdW-DF2": -0.43, "RPBE": 0.23, "ωB97M-V on a cluster": -0.48}, "agreement": "The slab's 3 methods with dispersion agree on the sign, and span 0.27 eV, or 48% of r²SCAN+rVV10's value. RPBE, without dispersion, has the opposite sign to r²SCAN+rVV10.", "zero_point_term_to_add_eV": {"r²SCAN+rVV10": 0.09}}, {"quantity": "desorption energy of what leaves", "definition": "The energy of the products apart less that of the path's end. It includes the surface's relaxation afterwards, and no barrier to it was searched for.", "eV": {"r²SCAN+rVV10": 0.26, "HSE06-D3(BJ)": 0.19, "rev-vdW-DF2": 0.21, "RPBE": -0.15, "ωB97M-V on a cluster": 0.21}, "agreement": "The slab's 3 methods with dispersion agree on the sign, and span 0.07 eV, or 27% of r²SCAN+rVV10's value. RPBE, without dispersion, has the opposite sign to r²SCAN+rVV10.", "zero_point_term_to_add_eV": {"r²SCAN+rVV10": -0.06}}], "rate_constants": {"about": "log₁₀ of rates in s⁻¹ over one saddle at one site, by harmonic transition-state theory. Each takes its method's energies, and r²SCAN+rVV10's quantum vibrations of the atoms that the zero-point terms cover, with those under 50 cm⁻¹ raised to that. The spread is that of the methods with dispersion. It isn't the whole error, since tunnelling, other paths, anharmonic motion and the other atoms' entropy are left out. None is given where a barrier is too low for the theory, or from a molecule that the method binds by under 3kT. They haven't been checked against measurements, and aren't rates of growth or etching.", "tables": [{"of": "From the adsorbed complex over the saddle. The molecule can desorb instead, so this doesn't rank gases by how readily they react.", "rates": [{"celsius": 25, "log10_per_second": {"r²SCAN+rVV10": -18.0, "HSE06-D3(BJ)": -22.0, "rev-vdW-DF2": -17.1, "RPBE": -20.4, "ωB97M-V on a cluster": -24.3}, "spread_in_decades": 7.2}, {"celsius": 250, "log10_per_second": {"r²SCAN+rVV10": -5.5, "HSE06-D3(BJ)": -7.7, "rev-vdW-DF2": -5.0, "RPBE": null, "ωB97M-V on a cluster": -9.1}, "spread_in_decades": 4.1}, {"celsius": 600, "log10_per_second": {"r²SCAN+rVV10": 1.2, "HSE06-D3(BJ)": -0.2, "rev-vdW-DF2": 1.5, "RPBE": null, "ωB97M-V on a cluster": -1.0}, "spread_in_decades": 2.5}]}, {"of": "Backwards from the path's end over the saddle. The molecule can desorb instead, so this doesn't rank gases by how readily they react.", "rates": [{"celsius": 25, "log10_per_second": {"r²SCAN+rVV10": -10.6, "HSE06-D3(BJ)": -12.7, "rev-vdW-DF2": -9.3, "RPBE": null, "ωB97M-V on a cluster": -18.1}, "spread_in_decades": 8.8}, {"celsius": 250, "log10_per_second": {"r²SCAN+rVV10": -1.2, "HSE06-D3(BJ)": null, "rev-vdW-DF2": -0.5, "RPBE": null, "ωB97M-V on a cluster": -5.5}}]}]}, "notes": ["A separate search over sites and conformers found no product of this equation alone that lies more than 0.05 eV below this path's."], "states": {"about": "All of these are r²SCAN+rVV10's, unless a key names another method. An atom's number is its place in the cell, and a bonded neighbour is any atom within about 1.3 times the sum of the covalent radii, which at a saddle can be a mere contact. Energies count from the surface before the step, with any arriving gas far away. An imaginary wavenumber is from DFT's curvature along a direction that the optimiser's model gave, so its size is roughly a lower limit. Stiff vibrations are the harmonic ones above 1300 cm⁻¹, of the atoms around the reacting bonds alone. A slab's gap and edges are those of the whole thin slab at its k-points, surface states and underside included, so they aren't the material's own. Those points omit Γ, so they can overstate even the slab's gap, and serve only to compare states. Where a molecule has no bound empty level, its LUMO is a state of its box. The dipole is the whole cell's, and is positive where its positive end is on top. Bader's charges are left out where their basins were doubtful, and on a slab with covalent bonds between like atoms, where their signs can mislead. Hirshfeld's are on another scale, and are usually several times smaller. ", "in_order": [{"state": "the surface before the step", "is": "a minimum", "lengths_Å": {"Ge54–Si43": 2.39}, "stiff_vibrations_per_cm": [2176], "bonded_neighbours_Å": {"Si43": "Si51 2.34, Si35 2.36, Si34 2.38, Ge54 2.39", "Ge54": "F81 1.75, F80 1.77, Si43 2.39, Ge46 2.43"}, "hirshfeld_charges_e": {"Si43": 0.0, "Ge54": 0.33}, "gap_eV": {"r²SCAN+rVV10": 1.73, "HSE06-D3(BJ)": 2.13}, "band_edges_from_the_vacuum_eV": {"r²SCAN+rVV10": {"highest_filled": -5.43, "lowest_empty": -3.69}, "HSE06-D3(BJ)": {"highest_filled": -5.65, "lowest_empty": -3.52}}, "dipole_e_Å": -0.26}, {"state": "the first arriving gas", "is": "a molecule of HF", "lengths_Å": {"F83–H84": 0.92}, "stiff_vibrations_per_cm": [4055], "bonded_neighbours_Å": {"F83": "H84 0.92", "H84": "F83 0.92"}, "hirshfeld_charges_e": {"F83": -0.22, "H84": 0.22}, "homo_lumo_gap_eV": {"r²SCAN+rVV10": 9.72, "HSE06-D3(BJ)": 10.73}}, {"state": "the second arriving gas", "is": "a molecule of H₂O", "lengths_Å": {"O85–H86": 0.96}, "stiff_vibrations_per_cm": [1629, 3778, 3882], "bonded_neighbours_Å": {"O85": "H86 0.96, H87 0.96", "H86": "O85 0.96"}, "hirshfeld_charges_e": {"O85": -0.31, "H86": 0.15}, "homo_lumo_gap_eV": {"r²SCAN+rVV10": 7.19, "HSE06-D3(BJ)": 7.95}}, {"state": "the adsorbed complex", "is": "a minimum off the path, the lowest that was found with the gas whole, which may lie at another site", "energy_eV": -1.07, "lengths_Å": {"O85–H84": 1.51, "F83–H84": 0.98, "O85–H86": 0.97, "H87–F81": 1.93, "H86–F80": 2.2}, "stiff_vibrations_per_cm": [1661, 2169, 2855, 3652, 3750], "bonded_neighbours_Å": {"F80": "Ge54 1.78", "F81": "Ge54 1.78", "F83": "H84 0.98", "H84": "F83 0.98", "O85": "H86 0.97, H87 0.97", "H86": "O85 0.97", "H87": "O85 0.97"}, "hirshfeld_charges_e": {"F80": -0.21, "F81": -0.22, "F83": -0.21, "H84": 0.12, "O85": -0.22, "H86": 0.15, "H87": 0.14}, "gap_eV": {"r²SCAN+rVV10": 1.73, "HSE06-D3(BJ)": 2.13}, "dipole_e_Å": -0.16}, {"state": "the path's start", "is": "a minimum", "energy_eV": -1.0, "lengths_Å": {"Ge54–F83": 4.38, "O85–H84": 1.46, "Si43–H86": 5.02, "F83–H84": 0.99, "O85–H86": 0.96, "Ge54–Si43": 2.39}}, {"state": "the saddle", "is": "a saddle", "energy_eV": 0.79, "lengths_Å": {"Ge54–F83": 1.78, "O85–H84": 0.97, "Si43–H86": 1.82, "F83–H84": 2.48, "O85–H86": 1.24, "Ge54–Si43": 2.99}, "angles_deg": {"H84–F83–Ge54": 103, "Si43–Ge54–F83": 75, "F83–H84–O85": 100, "H86–O85–H84": 100, "O85–H86–Si43": 162, "Ge54–Si43–H86": 57}, "imaginary_wavenumber_per_cm": 902, "stiff_vibrations_per_cm": [1371, 1595, 2111, 3150, 3664], "bonded_neighbours_Å": {"Si43": "H86 1.82, Si51 2.36, Si34 2.37, Si35 2.39, Ge54 2.99", "Ge54": "F81 1.78, F83 1.78, F80 1.81, Ge46 2.48, Si43 2.99", "F83": "Ge54 1.78", "H84": "O85 0.97", "O85": "H84 0.97, H87 1.00, H86 1.24", "H86": "O85 1.24, Si43 1.82"}, "hirshfeld_charges_e": {"Si43": -0.04, "Ge54": 0.41, "F83": -0.23, "H84": 0.19, "O85": -0.12, "H86": 0.04}, "gap_eV": {"r²SCAN+rVV10": 1.47, "HSE06-D3(BJ)": 1.86}, "dipole_e_Å": -0.11}, {"state": "the path's end", "is": "a minimum", "energy_eV": -0.56, "lengths_Å": {"Ge54–F83": 1.75, "O85–H84": 0.97, "Si43–H86": 1.48, "F83–H84": 2.09, "O85–H86": 3.04, "Ge54–Si43": 3.77}, "stiff_vibrations_per_cm": [1636, 2174, 2202, 3708, 3778], "bonded_neighbours_Å": {"Si43": "H86 1.48, Si51 2.34, Si35 2.35, Si34 2.35", "Ge54": "F81 1.74, F83 1.75, F80 1.76, Ge46 2.49", "F83": "Ge54 1.75", "H84": "O85 0.97", "O85": "H84 0.97, H87 0.97", "H86": "Si43 1.48"}, "hirshfeld_charges_e": {"Si43": 0.06, "Ge54": 0.49, "F83": -0.2, "H84": 0.12, "O85": -0.27, "H86": -0.09}, "gap_eV": {"r²SCAN+rVV10": 1.81, "HSE06-D3(BJ)": 2.22}, "dipole_e_Å": -0.4}, {"state": "the surface after the step", "is": "a minimum", "lengths_Å": {"Ge54–F83": 1.75, "Si43–H86": 1.49, "Ge54–Si43": 3.65}, "stiff_vibrations_per_cm": [2141, 2178], "bonded_neighbours_Å": {"Si43": "H86 1.49, Si51 2.33, Si35 2.34, Si34 2.38", "Ge54": "F81 1.73, F80 1.75, F83 1.75, Ge46 2.44", "F83": "Ge54 1.75", "H86": "Si43 1.49"}, "hirshfeld_charges_e": {"Si43": 0.06, "Ge54": 0.48, "F83": -0.2, "H86": -0.09}, "gap_eV": {"r²SCAN+rVV10": 1.82, "HSE06-D3(BJ)": 2.24}, "band_edges_from_the_vacuum_eV": {"r²SCAN+rVV10": {"highest_filled": -5.68, "lowest_empty": -3.86}, "HSE06-D3(BJ)": {"highest_filled": -5.91, "lowest_empty": -3.68}}, "dipole_e_Å": -0.4}, {"state": "the leaving gas", "is": "a molecule of H₂O", "lengths_Å": {"O85–H84": 0.96}, "stiff_vibrations_per_cm": [1634, 3780, 3884], "bonded_neighbours_Å": {"H84": "O85 0.96", "O85": "H87 0.96, H84 0.96"}, "hirshfeld_charges_e": {"H84": 0.15, "O85": -0.31}, "homo_lumo_gap_eV": {"r²SCAN+rVV10": 7.2, "HSE06-D3(BJ)": 7.96}}]}, "structures": {"about": "Positions in Å of the reacting groups and the atoms that hold them, with the vacuum along +z. The minima and saddles are r²SCAN+rVV10's. The slab is periodic in its plane, so two bonded atoms may be printed a cell apart.", "the path's start": "Si34 5.59 8.32 12.65; Si35 2.71 11.04 12.42; Si43 4.17 9.83 13.83; Ge46 1.27 6.86 13.87; Si51 4.94 11.59 15.19; Ge54 2.82 8.29 15.06; F80 4.00 7.19 15.86; F81 2.17 8.96 16.54; F83 6.91 9.72 15.68; H84 6.48 9.20 16.41; O85 5.80 8.39 17.42; H86 6.41 7.75 17.81; H87 5.11 7.86 16.97", "the saddle": "Si34 5.59 8.33 12.60; Si35 2.71 10.95 12.51; Si43 4.14 9.66 13.93; Ge46 1.20 6.89 13.87; Si51 5.00 11.55 15.06; Ge54 2.18 8.26 15.69; F80 3.18 7.05 16.61; F81 0.70 8.17 16.66; F83 2.72 9.67 16.63; H84 5.11 9.21 17.04; O85 5.24 8.43 16.47; H86 4.61 8.80 15.46; H87 4.59 7.75 16.78", "the path's end": "Si34 5.60 8.30 12.60; Si35 2.74 11.05 12.38; Si43 4.17 9.78 13.75; Ge46 1.19 6.84 13.98; Si51 4.96 11.50 15.13; Ge54 2.08 7.73 16.13; F80 3.18 6.51 16.76; F81 0.76 7.71 17.26; F83 2.87 9.16 16.77; H84 4.95 8.91 16.68; O85 5.51 8.21 16.34; H86 3.23 8.87 14.44; H87 5.08 7.41 16.66"}, "notes_on_the_results": {"doubts": ["Another proposed path, which might be lower, came to nothing in DFT. It reacted in another way first."]}, "run_times": ["search for the lowest product with the learned potential PET-MAD and D3(BJ), 3 runs (82 to 87 atoms): 214 to 258 s each on 16 vCPUs (AMD EPYC, Intel Xeon).", "relaxations with the learned potential PET-MAD and D3(BJ) (82 atoms): 137 s on 8 vCPUs (AMD EPYC).", "search for the step's paths with the learned potential PET-MAD and D3(BJ) (87 atoms): 2,678 s on 16 vCPUs (AMD EPYC).", "starts for a second search with the learned potential PET-MAD and D3(BJ) (87 atoms): 252 s on 8 vCPUs (AMD EPYC).", "searches for saddles and their ends with a learned potential, and not DFT (87 atoms): 37 s on one shared H100.", "single points on a second search's paths with the learned potential PET-MAD and D3(BJ) (87 atoms): 70 s on 4 vCPUs (Intel Xeon).", "first guesses at the step's saddles with the learned potential PET-MAD and D3(BJ) (84 atoms): 222 s on 16 vCPUs (Intel Xeon).", "relaxations with a learned potential, and not DFT (84 atoms): 41 s on one shared H100.", "checks of the proposed structures with the learned potential PET-MAD and D3(BJ) (84 atoms): 14 s on 8 vCPUs (AMD EPYC).", "single points of a molecule or a capped cluster in HSE06-D3(BJ), ωB97M-V, r²SCAN+rVV10, in a triple-zeta basis, in PySCF, 4 runs (2 to 20 atoms): 10 to 178 s each on 8 vCPUs (AMD EPYC, Intel Xeon).", "single points of a molecule or a capped cluster in HSE06-D3(BJ), ωB97M-V, r²SCAN+rVV10, in a triple-zeta basis, in PySCF, 4 runs (22 to 25 atoms): 172 to 400 s each on 16 vCPUs (AMD EPYC, Intel Xeon)."]}